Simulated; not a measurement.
{"formula": "Mo2Mn3Ni", "space_group": "P6_3/mmc", "property": "electric field gradients and quadrupole couplings", "method": {"name": "r²SCAN", "program": "our DFT code", "known_error": "In our tests on 74 crystals, none a known magnet or with a U, 83 quadrupole couplings lay typically 10% from the measured ones, but small ones can be far off, and in four salts with nearly degenerate d orbitals Fe's Mössbauer splittings were mostly 1.6 to 3 times too large."}, "notes": ["The gradients are for atoms at rest. Vzz is the tensor's principal value of largest size. A coupling is the size of eQVzz/h, for the isotope's tabulated quadrupole moment Q (Stone, IAEA, INDC(NDS)-0833, 2021).", "The gradient at Ni is less sure than the known error says. In our repeats of gradients over 0.3 × 10²¹ V/m² that passed our other checks, our DFT code's and VASP's sizes differed by over a quarter at 17 of 48 sites of Ni and 12 of 44 of Ir, against 4% of all others.", "The remaining notes are on the crystal's structure and ground state.", "A non-collinear magnetic order, of which none was calculated, may be lower.", "r²SCAN can give a metal moments that are too large, or that the real one lacks, and can choose the wrong order."], "caution": "Some of these results are doubtful; see the notes after them.", "structure": {"cell": {"a": 4.852, "c": 7.817}, "sites": [["Mo", "4f", "1/3", "2/3", 0.0653], ["Mn", "6h", 0.8297, 0.6594, 0.25], ["Ni", "2a", 0, 0, 0]], "relaxed_in": "r²SCAN", "starting_structure": "a calculated one from the Alexandria database"}, "values": {"sites": {"Mo": {"Vzz_1e21_V_per_m2": 1.91, "asymmetry": 0.94, "isotope": "95Mo", "quadrupole_coupling_size_MHz": 1.01, "highest_NQR_line_MHz": 0.271}, "Mn": {"Vzz_1e21_V_per_m2": 1.62, "asymmetry": 0.0, "Vzz_axis": "at right angles to c", "isotope": "55Mn", "quadrupole_coupling_size_MHz": 12.9, "highest_NQR_line_MHz": 3.88}, "Ni": {"Vzz_1e21_V_per_m2": 2.06, "asymmetry": 0.86, "isotope": "61Ni", "quadrupole_coupling_size_MHz": 8.08, "highest_NQR_line_MHz": 4.51}}}, "ground_state": {"method": "r²SCAN", "program": "our DFT code", "energy_above_hull_meV_per_atom": 153, "magnetic_order": "antiferromagnetic"}, "notes_on_the_results": {"notes": ["Among the atoms of Mn, Vzz lies along 3 different directions.", "By Löwdin's projections, Mn's d orbitals hold 5.70 electrons, and dxy + dx²−y² − (dxz + dyz)/2 − dz² is 0.00, with z along the axis of Vzz. These counts move charge from anions to cations, so they compare only between sites with like neighbours, and to about 0.03 electron. A positive imbalance makes Vzz more positive, but uneven p orbitals, which aren't counted, often outweigh it.", "At Mo and Ni, a coarser mesh of k-points may change the gradient by up to a quarter, or by 0.04 × 10²¹ V/m² where it is small.", "The gradients are those of the magnetic state, whose order, uneven filling of the orbitals or slight distortion can give a site a gradient or an asymmetry that the structure's symmetry forbids. Where it makes a site's atoms differ, the largest is given. Vzz runs from +0.79 to +1.62 at Mn. An NQR line leaves out the hyperfine field of that order, which would split it.", "Where the asymmetry is near 1, Vzz's sign and axis say little.", "The remaining notes are on the crystal's structure and ground state.", "In its magnetic order, a distortion strains the crystal by up to 0.8% and shifts atoms by up to 0.09 Å, which is averaged out in the structure that is given."]}, "run_times": {"this_property": ["Our DFT code, r²SCAN single point with electric field gradients, 2 runs (24 atoms, spin-polarised): 1.8 min (300 k-points) and 3.0 min (600 k-points) on 16 vCPUs (AMD EPYC).", "Our DFT code, r²SCAN single point (24 atoms, 504 k-points, spin-polarised): 3.5 min on 16 vCPUs (AMD EPYC).", "Together these used 2.2 vCPU-hours."]}}